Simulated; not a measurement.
{"formula": "Tl3Bi2ScSe6", "space_group": "C2/m", "property": "orbital make-up of the electronic states", "method": {"name": "r²SCAN+rVV10, with Löwdin's projections of the states", "program": "our DFT code", "known_error": "In our tests on 61 crystals, our DFT code and VASP agreed within 0.05 eV on a centre and 1 point on a share nine times in ten, but another choice of orbitals often changes a share by 10 to 60% of itself, and typically moves a centre by 0.1 eV, or by 0.3 for an early metal's d and 0.7 for a metal's p."}, "notes": ["Our DFT code projects the states on free atoms' orbitals, made orthogonal by Löwdin's method, and our own script averages over energy, so counts and shares are approximate.", "A shell's centre is the mean energy of the middle 80% of its filled states, over all its element's atoms, and its marks are the means around their 10% and 90% points. Its count includes its share of the bonds, so a formally empty shell has one too.", "Energies are from the valence-band top, and states are counted down to −17 eV. A shell may have gaps between its marks, so its centre is a mean and needn't be a level. Weight in a distant band can pull a mark far out, and the centre too.", "The shares of the highest filled and the lowest empty state are means over any states that are degenerate with them. Those within 0.3 eV can differ, since a flatter band nearby can outweigh that state.", "The rest of the states lies in shells that aren't named, such as most elements' outer s, or in no orbital, as between the atoms. Most metals' empty p shells aren't projected on, so their neighbours' counts and shares take in part of that weight.", "The d shell of Sc is wide enough to take in part of the neighbours' states, so its weight in the filled states can be too high.", "These states are calculated without spin–orbit coupling, which would split Bi 6p, Se 4p and Tl 6p, and could mix or swap the make-up of the band edges.", "The remaining notes are on the crystal's structure and ground state.", "The ground state's two gaps alone don't show whether spin–orbit coupling has inverted the bands.", "Without spin–orbit coupling, the gap in r²SCAN+rVV10 of a compound of Pb, Bi or Po can be far wider than the real one, as it is in PbTe and Bi₂Te₃.", "With spin–orbit coupling a gap in r²SCAN+rVV10 is usually too narrow, unless the bands are inverted, so it needn't be nearer the real one than the gap without."], "values": {"filled_shells": {"Tl 6s": {"electrons_per_atom": 1.9, "centre_eV": -4.88, "lower_mark_eV": -6.2, "upper_mark_eV": -1.1}, "Tl 6p": {"electrons_per_atom": 1.0, "centre_eV": null, "lower_mark_eV": null, "upper_mark_eV": -1.5}, "Bi 6s": {"electrons_per_atom": 2.0, "centre_eV": -10.55, "lower_mark_eV": -13.9, "upper_mark_eV": -3.8}, "Bi 6p": {"electrons_per_atom": 2.3, "centre_eV": null, "lower_mark_eV": null, "upper_mark_eV": -2.3}, "Sc 3d": {"electrons_per_atom": 1.6, "centre_eV": null, "lower_mark_eV": null, "upper_mark_eV": -0.9}, "Se 4p": {"electrons_per_atom": 4.6, "centre_eV": -2.55, "lower_mark_eV": -5.0, "upper_mark_eV": -1.0}}, "shares_within_0.3_eV_of_the_valence_band_top_percent": {"Se 4p": 68, "Tl 6s": 20, "Bi 6p": 4, "Sc 3d": 3, "Tl 6p": 1, "the rest": 3}, "shares_within_0.3_eV_of_the_conduction_band_bottom_percent": {"Tl 6p": 48, "Bi 6p": 22, "Se 4p": 11, "Sc 3d": 2, "Tl 6s": 1, "the rest": 16}, "shares_of_the_highest_filled_state_percent": {"Se 4p": 69, "Tl 6s": 17, "Bi 6p": 10, "the rest": 4}, "shares_of_the_lowest_empty_state_percent": {"Tl 6p": 52, "Bi 6p": 21, "Se 4p": 10, "the rest": 17}}, "structure": {"cell": {"a": 7.198, "b": 12.445, "c": 7.941, "beta": 107.51}, "sites": [["Tl", "2a", 0, 0, 0], ["Tl", "4g", 0, 0.3288, 0], ["Bi", "4h", 0, 0.1662, 0.5], ["Sc", "2d", 0, 0.5, 0.5], ["Se", "4i", 0.2571, 0, 0.7112], ["Se", "8j", 0.2256, 0.3432, 0.7074]], "relaxed_in": "r²SCAN+rVV10", "starting_structure": "a calculated one from the Alexandria database"}, "ground_state": {"method": "r²SCAN+rVV10", "program": "our DFT code", "energy_above_hull_meV_per_atom": 4, "magnetic_order": "none"}, "notes_on_the_results": {"notes": ["Part of Tl 6p lies far down, among the s bands, which pull its lower mark down to −13.2 eV, and can pull its centre too, which comes out at −4.89 eV, so neither is given as a value.", "Part of Bi 6p lies far down, among the s bands, which pull its lower mark down to −11.1 eV, and can pull its centre too, which comes out at −4.27 eV, so neither is given as a value.", "Part of Sc 3d lies far down, among the s bands, which pull its lower mark down to −8.7 eV, and can pull its centre too, which comes out at −2.51 eV, so neither is given as a value."]}, "run_times": {"this_property": ["Our DFT code, r²SCAN+rVV10 single point with density of states (12 atoms, 4×4×4 k-mesh, 648-point k-mesh for the density of states): 25 s on 16 vCPUs (AMD EPYC)."]}}